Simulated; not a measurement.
{"formula": "Gd2RuOsP2O2", "space_group": "P-4m2", "property": "Mössbauer parameters", "of": {"nucleus": "189Os"}, "method": {"name": "r²SCAN", "program": "dft", "known_error": "These runs use the DFT code's usual PAW data, as the ground state did."}, "notes": ["The parameters are for atoms at rest. Velocities are for the γ ray of 36.2 keV. The coupling is eQVzz, for the ground level's tabulated quadrupole moment Q of +860 mb (Stone, IAEA, INDC(NDS)-0833, 2021).", "The hyperfine field rests on the calculated magnetic order, leaves out its orbital and dipolar parts, which can be as large, and isn't given as a value. It has hardly been tested at this nucleus, and may be several times off.", "The isomer shift is against a source of ¹⁸⁹Ir, from the density at the nucleus by a straight line that is fitted to the measured shifts of 5 sites. So few sites, none of them in an alloy, make the known error itself unsure, and three of them are complex ions, which we calculated in salts of our own choice. We haven't compared this nucleus's calculated couplings with measured ones.", "Spin–orbit coupling is left out, which can move the gradients at and beside Gd and Os. In our tests it moved some heavy elements' by next to nothing, and Bi's in Bi₂Se₃ by over half.", "The gradients are those of the magnetic state, whose order, uneven filling of the orbitals or slight distortion can give a site a gradient or an asymmetry that the structure's symmetry forbids.", "The remaining notes are on the crystal's structure and ground state.", "r²SCAN can choose the wrong magnetic order in a metal."], "structure": {"cell": {"a": 3.986, "c": 8.051}, "sites": [["Gd", "2g", 0, 0.5, 0.3625], ["Ru", "1a", 0, 0, 0], ["Os", "1b", 0.5, 0.5, 0], ["P", "2g", 0, 0.5, 0.8516], ["O", "1c", 0.5, 0.5, 0.5], ["O", "1d", 0, 0, 0.5]], "relaxed_in": "r²SCAN", "starting_structure": "a calculated one from the Open Quantum Materials Database"}, "values": {"sites": {"Os": {"isomer_shift_mm_per_s": 0.29, "quadrupole_coupling_mm_per_s": 16.31, "Vzz_1e21_V_per_m2": 22.9, "asymmetry": 0, "Vzz_axis": "along c", "contact_hyperfine_field_T": null}}}, "ground_state": {"method": "r²SCAN", "program": "dft", "energy_above_hull_meV_per_atom": 0, "magnetic_order": "antiferromagnetic"}, "notes_on_the_results": {"notes": ["At Os the calculation gives a contact hyperfine field of zero.", "By Löwdin's projections in the DFT code, Os's d orbitals hold 7.25 electrons, and dxy + dx²−y² − (dxz + dyz)/2 − dz² is −0.26, with z along the axis of Vzz. These counts move charge from anions to cations, so they compare only between sites with like neighbours, and to about 0.03 electron. A positive imbalance makes Vzz more positive, but uneven p orbitals, which aren't counted, often outweigh it."]}, "run_times": {"this_property": ["r²SCAN single point with electric field gradients (8 atoms, 3,072 k-points, spin-polarised): 10 min on 4 vCPUs (Intel Xeon).", "r²SCAN single point with electric field gradients on a coarser k-mesh as a check (8 atoms, 1,440 k-points, spin-polarised): 5.0 min on 4 vCPUs (Intel Xeon).", "r²SCAN single point (8 atoms, 648 k-points, spin-polarised): 46 s on 16 vCPUs (AMD EPYC).", "Together these used 73 vCPU-minutes."]}}